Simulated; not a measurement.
{"formula": "Zr2NbPt", "space_group": "P4/mmm", "property": "Bader charges", "method": {"name": "r²SCAN, with Bader's analysis of the density", "program": "our DFT code", "known_error": "In our tests on over 100 crystals, our DFT code's and VASP's mean charges of an element differed by 0.01 e in the median, and by about 0.3 e at most, in perchlorates, where our DFT code's match a calculation with all the electrons."}, "notes": ["A Bader charge is not an oxidation state: in a salt it's usually smaller, and in an alloy it also counts how the atoms share the space.", "Our own script averages the atoms' charges, and gives any maximum of the density on a bond between two like atoms of a non-metal or metalloid to those atoms.", "Electrons between the atoms, as in an electride, count as an atom's unless the density has a maximum there.", "The values leave out spin–orbit coupling."], "values": {"mean_charges_e": {"Zr": 1.19, "Nb": -0.3, "Pt": -2.07}, "mean_basin_volumes_Å3": {"Zr": 15.0, "Nb": 20.1, "Pt": 25.9}}, "structure": {"cell": {"a": 4.687, "c": 3.457}, "sites": [["Zr", "2e", 0, 0.5, 0.5], ["Nb", "1a", 0, 0, 0], ["Pt", "1c", 0.5, 0.5, 0]], "relaxed_in": "r²SCAN", "starting_structure": "a calculated one from the Alexandria database"}, "ground_state": {"method": "r²SCAN", "program": "our DFT code", "energy_above_hull_meV_per_atom": 94, "magnetic_order": "none"}, "run_times": {"this_property": ["Our DFT code, r²SCAN single point with Bader charges (4 atoms, 2,600 k-points): 16 s on 4 vCPUs (Intel Xeon)."]}}